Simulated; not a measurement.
{"formula": "Er", "space_group": "P6_3/mmc", "property": "relaxed structure and ground state", "method": {"name": "r²SCAN", "program": "VASP 6.6.1", "in_general": "The crystal is relaxed with density functional theory in VASP, a plane-wave PAW code, using r²SCAN, a meta-GGA functional, with spin. DFT starts from a learned potential's guess (PET-MAD or PET-OMat) where that lies near the starting structure, and from the starting structure too where the guess goes far. A few collinear magnetic orders are tried wherever a moment survives, and the relaxation keeps the starting symmetry unless such an order lowers it. All this is at 0 K, for perfectly ordered crystals, without zero-point energy, spin–orbit coupling, a Hubbard U or long-range dispersion forces. VASP gives the energies, forces and stresses, and our own optimiser moves the atoms and the cell, with the stress corrected for the finite cutoff.", "caveats": ["Holding 4f in the core leaves false steps in formation energy. Beyond La's own error against measurement, our sesquioxides in plain r²SCAN are bound too weakly by 0.4 eV for each Pr, 0.2 for Nd and 0.1 for Sm, Gd or Lu, and too strongly by 0.1 for Tb to Er and 0.25 for Tm.", "The steps are smaller in halides and alloys. The energy above competing phases mostly cancels these steps. A frozen 4f shell overstates the lanthanides' contraction. In our r²SCAN tests against measured cells, insulators' volumes were typically 2% too large with Pr or Nd and 1 to 2% too small with Dy to Tm, against 0.5% too large with Y, La or Lu.", "Our PAW files hold the 4f electrons of Er in the core, as those of a trivalent ion, so its 4f moments and levels are left out unless a method treats that shell by name."]}, "notes": ["Er is calculated as trivalent, with its 4f electrons held in the core, so their moment and levels are left out.", "Holding 4f in the core leaves false steps in formation energy. Beyond La's own error against measurement, our sesquioxides in plain r²SCAN are bound too weakly by 0.4 eV for each Pr, 0.2 for Nd and 0.1 for Sm, Gd or Lu, and too strongly by 0.1 for Tb to Er and 0.25 for Tm. The steps are smaller in halides and alloys. The energy above competing phases mostly cancels these steps. A frozen 4f shell overstates the lanthanides' contraction. In our r²SCAN tests against measured cells, insulators' volumes were typically 2% too large with Pr or Nd and 1 to 2% too small with Dy to Tm, against 0.5% too large with Y, La or Lu."], "values": {"volume_Å3_per_atom": 31.16, "density_g_per_cm3": 8.91, "formation_energy_eV_per_atom": 0.0, "band_gap_eV": 0.0, "magnetic_order_without_4f_moments": "ferromagnetic", "net_spin_moment_without_4f_moments_μB_per_formula_unit": 0.6, "largest_atomic_spin_moment_without_4f_moments_μB": 0.34}, "structure": {"cell": {"a": 3.553, "c": 5.7}, "sites": [["Er", "2c", "1/3", "2/3", 0.25]], "relaxed_in": "r²SCAN", "starting_structure": "a measured one from the Crystallography Open Database", "before_relaxation": {"space_group": "P6_3/mmc", "cell": {"a": 3.559, "c": 5.587}, "sites": [["Er", "2c", "1/3", "2/3", 0.25]]}}, "measured": ["Measured at an unlisted temperature: a = 3.559 Å and c = 5.587 Å (Spedding et al., Acta Crystallographica, 1956; COD 9010995). The relaxed volume is 1.7% larger."], "notes_on_the_results": {"notes": ["Relaxed Er: space group P6_3/mmc, 2 atoms in the primitive cell, 31.16 Å³ per atom, 8.91 g/cm³", "Neighbours: Er has 12 Er (6 at 3.51 and 6 at 3.55 Å) [anticuboctahedron].", "Formation energy: 0.000 eV per atom, from hcp Er (space group P6_3/mmc, with weak ferromagnetic 5d moments in r²SCAN; another order or stacking of that metal may lie slightly lower).", "Magnetism: ferromagnetic, with a net moment of 0.60 μB per formula unit (μ₀M = 0.225 T). The moments within atomic spheres, whose radii are about 0.4 of each atom's shortest bond and so grow with it, are Er 0.34 μB. Er's 4f moment is left out, since its 4f electrons are held in the core.", "This is the lowest state found from seven collinear starts. On the structure relaxed from parallel spins, rougher runs with fewer k-points give the states these energies in meV per Er, by the share of Er–Er pairs that are opposed: parallel, 0; half at 3.51 Å (0.2 μB on Er), +5.5; no moments, +29. With each relaxed and with the full k-points, the best other state lies 6.2 meV per Er higher.", "Band gap (r²SCAN): none, so it is a metal. The density of states at the Fermi level, averaged over about 0.1 eV, is 0.84 per eV per atom. Its spin polarisation is 1%, in favour of the minority spin."]}, "run_times": {"this_calculation": ["VASP, r²SCAN single point, 10 runs (light settings): from 22 s (2 atoms, 847 k-points) to 5.2 min (4 atoms, 378 k-points, spin-polarised) on 4 vCPUs (AMD EPYC), summing to 16 min.", "VASP, r²SCAN single point (4 atoms, 576 k-points, spin-polarised, light settings): 3.1 min on 16 vCPUs (Intel Xeon).", "The learned potential PET-OMat, finite-difference Hessian to precondition DFT's relaxation, 5 runs: from 8 s (2 atoms) to 10 s (4 atoms) on 4 vCPUs (Intel Xeon), summing to 45 s.", "VASP, r²SCAN relaxation (2 atoms, 968 k-points, spin-polarised, 4 steps): 5.3 min on 4 vCPUs (AMD EPYC).", "VASP, r²SCAN relaxation, 4 runs (spin-polarised): from 2.3 min (2 atoms, 2,250 k-points, 3 steps) to 9.7 min (4 atoms, 1,125 k-points, 4 steps) on 16 vCPUs, summing to 18 min.", "VASP, r²SCAN single point with band energies (2 atoms, 2,250 k-points, bands at 155 k-points, spin-polarised): 69 s on 16 vCPUs (Intel Xeon).", "Together these used 7.3 vCPU-hours."]}}